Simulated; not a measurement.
{"formula": "Ti2NiSi2", "space_group": "C2/m", "property": "electric field gradients and quadrupole couplings", "method": {"name": "r²SCAN", "program": "our DFT code", "known_error": "In our tests on 74 crystals, 83 quadrupole couplings of various elements lay typically 10% from the measured ones, and within 25% four times in five, though small ones can be far off."}, "notes": ["The gradients are for atoms at rest. Vzz is the tensor's principal value of largest size. A coupling is the size of eQVzz/h, for the isotope's tabulated quadrupole moment Q (Stone, IAEA, INDC(NDS)-0833, 2021). A site's number counts its element's sites in the structure's order.", "The gradient at Ni is less sure than the known error says. In our repeats of gradients over 0.3 × 10²¹ V/m² that passed our other checks, our DFT code's and VASP's sizes differed by over a quarter at 17 of 48 sites of Ni and 12 of 44 of Ir, against 4% of all others."], "caution": "Some of these results are doubtful; see the notes after them.", "values": {"sites": {"Ti1": {"Vzz_1e21_V_per_m2": -1.5, "asymmetry": 0.18, "Vzz_axis": "at 51° to its shortest bond (to Si)", "isotope": "49Ti", "quadrupole_coupling_size_MHz": 8.97, "highest_NQR_line_MHz": 1.92}, "Ti2": {"Vzz_1e21_V_per_m2": -2.2, "asymmetry": 0.95, "Vzz_axis": "at 29° to its shortest bond (to Si)", "isotope": "49Ti", "quadrupole_coupling_size_MHz": 13.2, "highest_NQR_line_MHz": 2.54}, "Ni": {"Vzz_1e21_V_per_m2": 1.95, "asymmetry": 0.43, "isotope": "61Ni", "quadrupole_coupling_size_MHz": 7.64, "highest_NQR_line_MHz": 3.94}, "Si1": {"Vzz_1e21_V_per_m2": 2.12, "asymmetry": 0.9}, "Si2": {"Vzz_1e21_V_per_m2": 2.13, "asymmetry": 0.01}}}, "structure": {"cell": {"a": 9.421, "b": 3.725, "c": 8.92, "beta": 117.95}, "sites": [["Ti", "4i", 0.0064, 0, 0.1774], ["Ti", "4i", 0.1868, 0, 0.5995], ["Ni", "4i", 0.2834, 0, 0.1396], ["Si", "4i", 0.3586, 0, 0.9285], ["Si", "4i", 0.4759, 0, 0.6187]], "relaxed_in": "r²SCAN", "starting_structure": "a calculated one from the Alexandria database"}, "ground_state": {"method": "r²SCAN", "program": "our DFT code", "energy_above_hull_meV_per_atom": 32, "magnetic_order": "none"}, "notes_on_the_results": {"notes": ["At Ni, Si1 and Si2, a coarser mesh of k-points may change the gradient by up to a quarter, or by 0.04 × 10²¹ V/m² where it is small.", "Where the asymmetry is near 1, Vzz's sign and axis say little."]}, "run_times": {"this_property": ["Our DFT code, r²SCAN single point with electric field gradients, 2 runs (10 atoms): 25 s (1,512 k-points) and 39 s (3,267 k-points) on 16 vCPUs."]}}